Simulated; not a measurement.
{"series": "Decomposition of MOF4 in the gas", "what_changes": "the metal M", "about": "These values are gathered from the members' own records, and the series may have further members that aren't given here. A pair of members is compared in the methods that have both. The methods disagree on it if two put it in opposite orders, each by more than any stated margin, and it's otherwise too close to tell if one is within that margin. Signs are counted likewise. A percentage is null where the mean size is within the margin. Agreement between methods doesn't show that they're right.", "quantities": [{"quantity": "log10 of the forward rate per second of the first step of decomposition, or of a ceiling on it, at 300 °C", "methods_and_checks": ["Single points in Gaussian bases in the DFT code, on PBE0-D3(BJ) structures, for the single steps that a search with the learned potential OrbMol-v2 found likeliest. Saddles have transition-state theory's rates, and bonds that break without one a ceiling, from rejoining at every collision. The rates are for 10 Pa of the vapour in 100 Pa of N2, and are forward ones alone, so less is lost where the products rejoin. Surfaces, chains and routes of several steps aren't counted, and can be far faster. Against 5 measured rates of silanes' and aluminium alkyls' eliminations at high pressure, the rates were off by a mean factor of 18.1 in ωB97M-V, 19.8 in PBE0-D3(BJ) and 86.0 in r²SCAN-D4. As free-energy barriers, in ωB97M-V, 8 differences between them of over 0.2 eV (0.68 on average) were 29% off, and 100% had the right sign. So ωB97M-V missed our pass mark (tenfold, with differences under 50% off and 85% right in sign). No transition metal's rate was checked, nor the slowing at low pressure."], "members": [{"member": "MoOF4", "note": "In ωB97M-V at 300 °C the fastest is MoOF4 → MoOF3 + F, which has only a ceiling. Each channel is weighted by the share of the formula units that are in its reactant. Its own record has doubts.", "ωB97M-V": -19.4, "PBE0-D3(BJ)": -19.6, "r²SCAN-D4": -23.5, "ωB97M(2)": -20.7, "CCSD(T)": -19.9}, {"member": "RuOF4", "note": "In ωB97M-V at 300 °C the fastest is RuOF4 → RuOF3 + F, which has only a ceiling. Each channel is weighted by the share of the formula units that are in its reactant.", "ωB97M-V": -8.1, "PBE0-D3(BJ)": -8.5, "r²SCAN-D4": -12.1, "ωB97M(2)": -9.9, "CCSD(T)": -9.0}, {"member": "WOF4", "note": "In ωB97M-V at 300 °C the fastest is WOF4 → WOF3 + F, which has only a ceiling. Each channel is weighted by the share of the formula units that are in its reactant.", "ωB97M-V": -29.6, "PBE0-D3(BJ)": -29.4, "r²SCAN-D4": -31.9, "ωB97M(2)": -30.4, "CCSD(T)": -30.5}], "agreement": {"margin": 0.5, "all methods": {"on_each_member's_sign": {"agree": 3, "disagree": 0}, "on_each_pair's_order": {"agree": 3, "disagree": 0}}, "PBE0-D3(BJ) against ωB97M-V": {"on_each_member's_sign": {"agree": 3, "disagree": 0}, "on_each_pair's_order": {"agree": 3, "disagree": 0}, "mean_difference": -0.133, "mean_absolute_difference_as_percent_of_the_mean_size": 1.4, "mean_absolute_difference_in_changes_between_members_as_percent_of_their_mean_size": 2.8}, "r²SCAN-D4 against ωB97M-V": {"on_each_member's_sign": {"agree": 3, "disagree": 0}, "on_each_pair's_order": {"agree": 3, "disagree": 0}, "mean_difference": -3.47, "mean_absolute_difference_as_percent_of_the_mean_size": 18.2, "mean_absolute_difference_in_changes_between_members_as_percent_of_their_mean_size": 8.4}, "ωB97M(2) against ωB97M-V": {"on_each_member's_sign": {"agree": 3, "disagree": 0}, "on_each_pair's_order": {"agree": 3, "disagree": 0}, "mean_difference": -1.3, "mean_absolute_difference_as_percent_of_the_mean_size": 6.8, "mean_absolute_difference_in_changes_between_members_as_percent_of_their_mean_size": 4.7}, "CCSD(T) against ωB97M-V": {"on_each_member's_sign": {"agree": 3, "disagree": 0}, "on_each_pair's_order": {"agree": 3, "disagree": 0}, "mean_difference": -0.767, "mean_absolute_difference_as_percent_of_the_mean_size": 4.0, "mean_absolute_difference_in_changes_between_members_as_percent_of_their_mean_size": 1.9}}}]}